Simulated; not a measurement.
{"what": "Modifying a surface, as before an etch: added F, on bare Cu(110)", "coverage": "1 F atom in the cell, which is 1.4 per nm², or 1/8 for each (1×1) cell of the unreconstructed face", "series": "The coverage changes, through 1, 2, 4, 6, 8, 12 and 16 in the cell.", "method": "Plane-wave PAW DFT in our DFT code, with a smooth cutoff centred on 570 eV, a Γ-centred 3×5 mesh, a dipole correction, and Gaussian smearing of 0.2 eV, extrapolated to zero. Slabs and gases were relaxed in r²SCAN+rVV10. RPBE and rev-vdW-DF2 are single points on the r²SCAN+rVV10 structures and lattice, and of those only rev-vdW-DF2 has dispersion. The cell keeps the untreated lattice, so a modified layer can be strained. Energies have no zero-point, thermal or spin–orbit terms, and none is a barrier. Each slab's energy had a search for lower electronic states, spin-polarised ones included. Each gas is the lowest of a few shapes, in each functional's own lowest spin, which needn't be the measured ground state.", "starting_surface": "Cu₆₄, over 71.7 Å². The slab was cut from the bulk crystal, with 8 atomic layers. The lowest 3 are held at the bulk's places.", "search": "Basin hopping with short anneals, on the learned potentials PET-MAD-XS and PET-MAD-S (1.6), which have no spin, tried 5,746 structures, with the added atoms on the surface, in its bonds and beneath it. The lowest structures with other added elements were also tried here, first on a learned potential. The surface's own atoms could move, but none was added or lost. A structure didn't count if a molecule had come off, if two like added atoms had bonded, if one lay among the held atoms, or if it stood over 6 Å above the starting top. DFT calculated 8 of them and relaxed 2, with PET-MAD-S choosing the optimiser's steps. DFT ranked them without spin, apart from the few that had a search for lower states. The lowest in this cell needn't be the real surface's form, nor one that it can reach.", "known_errors": "This kind's check against measurements passed for structures, and missed for energies and levels. In r²SCAN+rVV10, 25 bond lengths of adatoms on metals, Si and Ge were off by a mean 1.3% (0.03 Å), and the commonest site was right in all 30 layers, though for I on Ni(100) the lowest structure was a rebuilt one, and not the measured overlayer. It overbound H, O, Cl and I on metals by a mean 12% of the bond to the free atom (0.41 eV in 14 cases, against a mark of 8%), and by 28% in the four with a halogen. On those 14, rev-vdW-DF2 erred by 12% and RPBE by 5%. They take the lowest calculated coverage, which can be below the measured one. In r²SCAN+rVV10, eight changes of a work function, ionisation energy or electron affinity were off by a mean 38% (0.51 eV, against a mark of 25%), and 11 of 12 measured signs were right. The largest error was 87% (2.6 eV), for O on diamond, where the search found a rebuilt layer that the real surface needn't have. Against nine measured enthalpies of reactions among main-group gases, the bare electronic energies were off by a mean 2% (0.16 eV) in r²SCAN+rVV10, 8% in RPBE, 5% in rev-vdW-DF2 and 2% in HSE06. Against four of tungsten's fluorides, which also lack spin–orbit coupling, r²SCAN+rVV10 overbound by a mean 7% (0.9 eV). Removal energies haven't been checked against measurements, and aren't etch rates. They can jump by several eV between coverages, with how well the hole heals. Of about 1,600 whose remaining atoms another calculation also reached, a fifth were over 10% lower with the rest in its lowest known form. RPBE's removal energies can be far below the others'. In one test each on Si, TiN and HfO₂, relaxing the slabs in RPBE at its own volume raised them by 1, 5 and 19% (up to 0.65 eV), which closed under a fifth of that difference. A second search, twice as hard and from another seed, ended over 0.05 eV a cell above or below the first in 3 of 78 plain overlayers, and in 33 of 76 rebuilt layers. Those 33 differed by a median 3% of the mean reaction energy (0.04 eV), and four by over 10%. On the same structures and one k-point, VASP differed from our DFT code by a mean 0.7% in both 173 reaction energies (0.01 eV) and 100 removal energies (0.03 eV).", "lowest_structure_in_r²SCAN+rVV10": "The added atoms lie on the surface, and break none of its back bonds.", "reaction_energies_eV (negative is downhill)": [{"reaction": "1/2 F₂(g) → F(surface)", "mean_from_the_starting_surface": {"r²SCAN+rVV10": -3.47, "RPBE": -2.88, "rev-vdW-DF2": -3.14}, "methods_on_its_sign": "they agree"}, {"reaction": "F(g) → F(surface)", "mean_from_the_starting_surface": {"r²SCAN+rVV10": -4.33, "RPBE": -3.86, "rev-vdW-DF2": -4.32}, "methods_on_its_sign": "they agree"}, {"reaction": "HF(g) → F(surface) + 1/2 H₂(g)", "mean_from_the_starting_surface": {"r²SCAN+rVV10": -0.66, "RPBE": -0.18, "rev-vdW-DF2": -0.43}, "methods_on_its_sign": "they agree"}], "taking_off_an_atom": {"about": "The energy to take one atom of the surface into the gas, alone or with ligands from within 5 Å. PET-MAD-S ranked up to 12 unlike atoms that have enough within that reach, mostly with only their own and the nearest others, and DFT relaxed what the easiest of those left behind. That had no further search, so each value is an upper bound on its reaction's energy in this cell. A lone atom was taken from a modified site. Bonds and moves are net changes, since a like atom can drop into the hole. Only these products were tried.", "from_this_surface": [{"leaves_as": "Cu(g)", "its_unpaired_electrons_in_r²SCAN+rVV10": 1, "energy_eV": {"r²SCAN+rVV10": 4.64, "RPBE": 3.43, "rev-vdW-DF2": 4.03}, "methods_on_the_sign": "they agree", "bonds_cut": {"Cu–Cu": 7, "Cu–F": 1}, "net_bonds_gained_by_the_rest": {"Cu–F": 1}, "atoms_tried": 1, "largest_move_of_the_rest_Å": 2.05, "with_the_rest_in_its_lowest_known_form": {"about": "Another calculation reached a lower structure of the remaining atoms, by taking CuF off the surface with added F (2 in the cell). Getting there from this one may take several hops, which weren't calculated.", "energy_eV": {"r²SCAN+rVV10": 4.51, "RPBE": 3.29, "rev-vdW-DF2": 3.91}}}, {"leaves_as": "CuF(g)", "its_unpaired_electrons_in_r²SCAN+rVV10": 0, "energy_eV": {"r²SCAN+rVV10": 4.49, "RPBE": 3.01, "rev-vdW-DF2": 3.76}, "methods_on_the_sign": "they agree", "bonds_cut": {"Cu–Cu": 7, "Cu–F": 1}, "its_ligands": "It had 1 of its 1 ligand already.", "atoms_tried": 5, "largest_move_of_the_rest_Å": 0.12}], "from_the_starting_surface": [{"leaves_as": "Cu(g)", "its_unpaired_electrons_in_r²SCAN+rVV10": 1, "energy_eV": {"r²SCAN+rVV10": 4.51, "RPBE": 3.31, "rev-vdW-DF2": 3.91}, "methods_on_the_sign": "they agree", "bonds_cut": {"Cu–Cu": 7}, "atoms_tried": 3, "largest_move_of_the_rest_Å": 0.06}]}, "the_modified_layer": {"about": "All in r²SCAN+rVV10, as means over each group. For the surface's own atoms, two numbers are the values before and after the modification. Bonds are judged by distance. A back bond joins two of the starting surface's atoms, other than H and terminal groups, and counts as broken once it's 25% longer or another atom has gone into it. ICOHP (more negative for a stronger covalent bond, and not a bond energy) and the bond order ICOBI come from our DFT code's own, still provisional projection, and compare only between bonds of the same elements. Bader's charges are left out where their basins are in doubt. Löwdin's depend on the projection, and show only trends.", "added_atoms": [{"atoms": "1 F, bonded to 2 Cu", "height_over_those_Å": 1.43, "Bader_charge_e": -0.72, "Löwdin_charge_e": -0.68, "F–Cu": {"length_Å": 1.929, "ICOHP_eV": -1.6, "ICOBI": 0.17}}], "lowest_and_highest_added_atom_over_the_starting_top_Å": [1.52, 1.52], "mean_distance_to_the_nearest_like_added_atom_Å": {"F": 7.12}, "the_surface's_atoms": [{"atoms": "2 Cu, bonded to 1 F of the added atoms", "rise_Å": 0.09, "Bader_charge_e": [0.0, 0.28], "change_of_Löwdin_charge_e": 0.25, "back_bonds_an_atom": {"before": 7.0, "kept": 7.0}, "kept_back_bonds": {"to": "Cu", "length_Å": [2.474, 2.519], "ICOHP_eV": [-0.93, -0.83], "ICOBI": [0.142, 0.129]}}], "broken_back_bonds_in_the_cell": 0}, "levels_eV": {"work_function_before_and_after": {"r²SCAN+rVV10": [4.54, 5.04], "RPBE": [4.3, 4.79], "rev-vdW-DF2": [4.73, 5.21]}, "its_change": {"r²SCAN+rVV10": 0.5, "RPBE": 0.49, "rev-vdW-DF2": 0.49}}, "other_structures": {"others_that_r²SCAN+rVV10_relaxed_to_within_0.01_to_0.2_eV_a_cell": 0, "some_with_other_sites_or_bonds (which needn't be the next lowest)": [{"r²SCAN+rVV10_energy_above_this_one_eV_a_cell": 0.58, "added_atoms": "1 F bonded to 2 Cu. Broken bonds of the surface's own: 6. New ones: 4."}]}, "structure": {"about": "Relaxed in r²SCAN+rVV10, in Cartesian Å, and without its 32 deepest atoms.", "cell": [[10.07, 0.0, 0.0], [0.0, 7.121, 0.0], [0.0, 0.0, 28.0]], "added": ["F 8.81 0.00 12.25"], "others": ["Cu 7.51 7.12 10.82", "Cu 0.03 7.12 10.82", "Cu 2.51 3.56 10.71", "Cu 5.03 3.56 10.71", "Cu 2.53 7.12 10.71", "Cu 5.02 7.12 10.71", "Cu 10.07 3.56 10.70", "Cu 7.55 3.56 10.70", "Cu 1.26 1.77 9.58", "Cu 6.29 1.77 9.58", "Cu 6.29 5.35 9.58", "Cu 1.26 5.35 9.58", "Cu 3.77 1.79 9.57", "Cu 3.77 5.33 9.57", "Cu 8.81 1.78 9.55", "Cu 8.81 5.34 9.55", "Cu 0.00 0.00 8.31", "Cu 7.55 0.00 8.31", "Cu 0.00 3.56 8.27", "Cu 7.55 3.56 8.27", "Cu 2.52 0.00 8.27", "Cu 5.03 0.00 8.27", "Cu 5.04 3.56 8.27", "Cu 2.51 3.56 8.27", "Cu 3.78 5.34 7.03", "Cu 3.78 1.78 7.03", "Cu 8.81 1.77 7.03", "Cu 8.81 5.35 7.03", "Cu 6.29 5.34 7.03", "Cu 1.26 1.78 7.03", "Cu 6.29 1.78 7.03", "Cu 1.26 5.34 7.03"]}, "run_times": ["r²SCAN+rVV10 relaxation of the starting surface in our DFT code, with other functionals' single points (64 atoms): 1,625 s on 16 vCPUs (AMD EPYC).", "r²SCAN+rVV10 relaxations of a gas in our DFT code, with other functionals' single points, 6 runs (1 to 2 atoms): 29 to 1,851 s each on 8 vCPUs (AMD EPYC, Intel Xeon).", "relaxations with the treatment undone, on the learned potential PET-MAD-S (1.6): 40 s on 32 vCPUs (AMD EPYC).", "r²SCAN+rVV10 relaxations of the surfaces that products leave behind, in our DFT code, with other functionals' single points, 2 runs (63 to 64 atoms): 877 to 1,244 s each on 32 vCPUs (AMD EPYC).", "basin hopping on the learned potentials PET-MAD-XS and PET-MAD-S (1.6), 2 runs (65 atoms): 435 to 548 s each on 16 vCPUs (AMD EPYC, Intel Xeon).", "r²SCAN+rVV10 relaxations of a coverage's candidates in our DFT code, with other functionals' single points (65 atoms): 1,455 s on 32 vCPUs (AMD EPYC).", "relaxations with a learned potential, and not DFT (65 atoms): 1 s on one shared H100."]}